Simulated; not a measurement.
{"property": "how strain changes a hop's barrier", "host": "fcc Cu", "formula": "Cu", "defect": "Pt on a site of Cu paired with a vacancy of Cu", "symbol": "Pt_Cu–v_Cu", "method": "Plane-wave PAW DFT, in a supercell of 108 sites with 4×4×4 k-points, Methfessel–Paxton smearing of 0.2 eV and the defect's own symmetry, at 0 K and without vibrations, dispersion or spin–orbit coupling. The starts are the lowest form and the highest saddle of the lowest path for long-range travel that a search with elastic bands had found in r²SCAN, without strain and with an older build. That path keeps the vacancy within 3.6 Å of the guest. PBEsol relaxed the atoms to 0.005 eV/Å without strain, and to 0.01 at each strain of the series. The saddle, to twice those forces, came from a minimum-mode search on 2×2×2 k-points that tested its curvature and order once but not its ends, and was mostly followed by relaxations across that mode and our own Newton steps along it. r²SCAN and RPBE each moved the atoms again, without strain. Each method has its own lattice and elastic constants, and its cutoff's middle is 390 eV in PBEsol, 570 eV in r²SCAN and 390 eV in RPBE. Each relaxed cell was searched for lower electronic states of that symmetry. A strained one starts from the unstrained structure and magnetic order, so another form may come lower under strain. Dipoles come from the stress less the perfect supercell's, averaged over the defect's own symmetry.", "known_error": "This kind missed its check against measurements. The main methods missed five measured migration volumes, all small and four of them in metals, by 93% of their mean size on average, and one in its sign. PBEsol came within 15% on average of ten activation volumes of diffusion in Cu, Ag, Au and Al, but those are mostly the vacancy's formation. Five interstitials' anisotropies at rest in bcc metals came within 4% on average, though four were measured only as one range. No compound or saddle's anisotropy was checked. The k-mesh suits the barrier and the migration volume, in which its error mostly cancels, but is coarse for each state's own relaxation volume and dipole. ", "definitions": "Strain and stress are positive in tension. The conventional cell's a lies along x and its b in the plane of x and y, and tensors are listed as xx, yy, zz, yz, xz and xy. The elastic dipole is minus the formation energy's slope in the strain, with the atoms' chemical potentials fixed. The relaxation volume is that energy's slope in the pressure, where 1 Å³ is 6.24 meV/GPa. It's the crystal's change of volume at a fixed number of sites. An atom's listed neighbours are only its nearest, and may leave out bonds that are over about a tenth longer. So these volumes and the series leave out the new site that a vacancy's atom may take elsewhere, which its formation volume and enthalpy would include. The barrier is the saddle's energy over the lowest form's, which needn't lie beside it, and leaves out the defect's formation. The migration dipole is the saddle's less the mean over the lowest form's orientations, and a positive migration volume means that pressure raises the barrier. Under biaxial strain the crystal is a film on the named plane with a free face, and under uniaxial stress a bar along the named direction with free sides, both by linear elasticity. Slopes are for the printed orientation under each equivalent plane or direction. The series takes at each sign the one that lowers the energy most, as if the defect could turn, and does so for the form and the saddle separately, so it gives the easiest copy of this hop, which needn't be enough for long-range travel. The barrier's slopes hold only while a strain splits the lowest form's orientations by less than kT.", "notes": [], "host_crystal": {"space_group": "Fm-3m", "a_b_c_Å": {"PBEsol": [3.563, 3.563, 3.563], "r²SCAN": [3.576, 3.576, 3.576], "RPBE": [3.673, 3.673, 3.673]}, "volume_per_atom_Å3": {"PBEsol": 11.31, "r²SCAN": 11.43, "RPBE": 12.39}, "bulk_modulus_GPa": {"PBEsol": 168, "r²SCAN": 162, "RPBE": 124}, "elastic_constants_in_PBEsol_GPa": {"C11": 210, "C12": 148, "C44": 93}}, "lowest_form": {"structure_in_PBEsol": {"point_group_within_0.04_Å": "mm2", "in_words": "One Pt has 11 Cu at 2.53 to 2.60 Å, and lies on a site of Cu, which in the perfect crystal has 12 neighbours at a mean 2.52 Å. A site of Cu, which in the perfect crystal has 12 neighbours at a mean 2.52 Å, is empty, with 1 Pt at 2.45 Å and 11 Cu at 2.48 to 2.52 Å from its middle.", "nearest_atoms_Å": ["Pt -0.87 -0.87 0.00", "Cu -0.89 2.62 0.00", "Cu 2.62 -0.89 0.00", "Cu 2.63 2.63 0.00", "Cu 0.87 2.63 1.77", "Cu 2.63 0.87 1.77", "Cu 0.87 2.63 -1.77", "Cu 2.63 0.87 -1.77", "Cu 0.90 -0.90 1.81", "Cu -0.90 0.90 1.81", "Cu 0.90 -0.90 -1.81", "Cu -0.90 0.90 -1.81", "Cu -2.71 0.90 0.00", "Cu 0.90 -2.71 0.00", "Cu -2.71 -0.91 1.81", "Cu -0.91 -2.71 1.81", "Cu -2.71 -0.91 -1.81", "Cu -0.91 -2.71 -1.81", "Cu -2.70 -2.70 0.00"]}, "Bader_charges_and_volumes_in_PBEsol": "Pt -0.63 e and 18.0 Å³", "elastic_dipole_eV": {"PBEsol": [0.0, 0.0, 0.7, 0.0, 0.0, -0.4], "r²SCAN": [0.3, 0.3, 0.9, 0.0, 0.0, -0.4], "RPBE": [-0.1, -0.1, 0.3, 0.0, 0.0, -0.2]}, "relaxation_volume_Å3": {"PBEsol": 0.2, "r²SCAN": 0.5, "RPBE": 0.0}}, "saddle": {"structure_in_PBEsol": {"point_group_within_0.04_Å": "mmm", "in_words": "One Pt lies between the sites, with 4 Cu at 2.42 Å. A site of Cu, which in the perfect crystal has 12 neighbours at a mean 2.52 Å, is empty, with 7 Cu at 2.42 to 2.48 Å and 4 Cu at 2.72 to 2.73 Å from its middle. A second has the same distances.", "nearest_atoms_Å": ["Pt 0.00 0.00 0.00", "Cu 0.95 -0.95 2.01", "Cu -2.58 0.85 0.00", "Cu -0.85 2.58 0.00", "Cu -0.95 0.95 2.01", "Cu 2.58 -0.85 0.00", "Cu 0.85 -2.58 0.00", "Cu 0.95 -0.95 -2.01", "Cu -0.95 0.95 -2.01", "Cu 2.63 2.63 0.00", "Cu -2.63 -2.63 0.00", "Cu -2.63 -0.88 1.77", "Cu 0.88 2.63 1.77", "Cu 2.63 0.88 1.77", "Cu -0.88 -2.63 1.77", "Cu -2.63 -0.88 -1.77", "Cu 0.88 2.63 -1.77", "Cu 2.63 0.88 -1.77", "Cu -0.88 -2.63 -1.77"]}, "Bader_charges_and_volumes_in_PBEsol": "Pt -0.53 e and 19.5 Å³", "elastic_dipole_eV": {"PBEsol": [-1.6, -1.6, 6.1, 0.0, 0.0, -1.7], "r²SCAN": [-1.1, -1.1, 6.3, 0.0, 0.0, -1.5], "RPBE": [-1.4, -1.4, 5.3, 0.0, 0.0, -1.2]}, "relaxation_volume_Å3": {"PBEsol": 0.9, "r²SCAN": 1.4, "RPBE": 1.1}}, "hop": {"largest_moves_between_its_ends": "Pt by (1.7, 1.7, 0.0) Å", "barrier_eV": {"PBEsol": 1.19, "r²SCAN": 1.19, "RPBE": 1.07}, "migration_dipole_eV": {"PBEsol": [-1.8, -1.8, 5.8, 0.0, 0.0, -1.7], "r²SCAN": [-1.6, -1.6, 5.8, 0.0, 0.0, -1.5], "RPBE": [-1.4, -1.4, 5.3, 0.0, 0.0, -1.2]}, "migration_volume_Å3": {"PBEsol": 0.7, "r²SCAN": 0.8, "RPBE": 1.1}, "slopes_of_the_barrier": {"meV_per_%_of_biaxial_strain": {"(1 1 1), (1 1 -1)": {"PBEsol": -29, "r²SCAN": -28, "RPBE": -24}, "(1 -1 -1), (1 -1 1)": {"PBEsol": 10, "r²SCAN": 6, "RPBE": 2}}, "meV_per_%_of_strain_under_uniaxial_stress": {"[1 0 0], [0 1 0]": {"PBEsol": 35, "r²SCAN": 34, "RPBE": 30}, "[0 0 1]": {"PBEsol": -74, "r²SCAN": -71, "RPBE": -65}}}, "classical_rates_with_an_assumed_prefactor_of_1e13_per_s": {"at_400_°C": {"log10_of_hops_per_s": {"PBEsol": 4.1, "r²SCAN": 4.1, "RPBE": 5.0}, "factor_at_1_GPa_of_pressure": {"PBEsol": 0.93, "r²SCAN": 0.91, "RPBE": 0.89}, "range_of_the_methods_in_decades": 0.9}}}, "agreement_of_the_methods": "Each of the defect's volumes and slopes has 3 methods. Of the 6 that aren't close to zero, they agree on every sign, and their range is a median 23% of the largest size.", "series_in_PBEsol": {"hydrostatic_pressure": {"volume_change_%": [-1.5, 0.0, 1.5], "pressure_GPa": [2.62, 0.0, -2.42], "lowest_form": {"mean_distance_from_Pt_to_its_11_nearest_Cu_Å": [2.548, 2.559, 2.571], "mean_distance_from_an_empty_site_of_Cu_to_its_neighbours_Å": [2.485, 2.5, 2.514]}, "saddle": {"mean_distance_from_Pt_to_its_4_nearest_Cu_Å": [2.407, 2.418, 2.428], "mean_distance_from_an_empty_site_of_Cu_to_its_neighbours_less_any_that_has_left_its_site_Å": [2.544, 2.558, 2.571]}, "barrier_eV": [1.206, 1.195, 1.184]}, "biaxial_strain_on_(1 1 1)_unless_another_is_named": {"strain_%": [-2.0, -1.0, 0.0, 1.0, 2.0], "stress_GPa": [-7.39, -3.45, 0.0, 3.0, 5.59], "volume_change_per_unit_strain": 1.28, "lowest_form": {"plane": ["(1 -1 -1)", "(1 -1 -1)", null, "(1 1 1)", "(1 1 1)"], "mean_distance_from_Pt_to_its_11_nearest_Cu_Å": [2.543, 2.551, 2.559, 2.57, 2.581], "mean_distance_from_an_empty_site_of_Cu_to_its_neighbours_Å": [2.475, 2.488, 2.5, 2.513, 2.527]}, "saddle": {"plane": ["(1 -1 -1)", "(1 -1 -1)", null, "(1 1 1)", "(1 1 1)"], "mean_distance_from_Pt_to_its_4_nearest_Cu_Å": [2.406, 2.412, 2.418, 2.43, 2.442], "mean_distance_from_an_empty_site_of_Cu_to_its_neighbours_less_any_that_has_left_its_site_Å": [2.537, 2.547, 2.558, 2.57, 2.583]}, "barrier_eV": [1.173, 1.187, 1.195, 1.161, 1.109]}, "uniaxial_stress_along_[1 0 0]_unless_another_is_named": {"strain_%": [-1.0, 0.0, 1.0], "stress_GPa": [-0.84, 0.0, 0.92], "volume_change_per_unit_strain": 0.17, "lowest_form": {"direction": ["[1 0 0]", null, "[0 0 1]"], "mean_distance_from_Pt_to_its_11_nearest_Cu_Å": [2.559, 2.559, 2.562], "mean_distance_from_an_empty_site_of_Cu_to_its_neighbours_Å": [2.498, 2.5, 2.501]}, "saddle": {"direction": ["[1 0 0]", null, "[0 0 1]"], "mean_distance_from_Pt_to_its_4_nearest_Cu_Å": [2.418, 2.418, 2.423], "mean_distance_from_an_empty_site_of_Cu_to_its_neighbours_less_any_that_has_left_its_site_Å": [2.556, 2.558, 2.559]}, "barrier_eV": [1.16, 1.195, 1.126]}}, "run_times": ["PBEsol relaxation and search for lower states of the perfect supercell, in the DFT code (108 atoms): 77 s on 16 vCPUs (AMD EPYC).", "PBEsol relaxation and search for lower states, in the DFT code (107 atoms): 438 s on 16 vCPUs (Intel Xeon).", "PBEsol relaxations and searches for lower states under strain of the perfect supercell, in the DFT code, 5 runs (108 atoms): 120 to 403 s each on 16 vCPUs (AMD EPYC).", "PBEsol relaxations and searches for lower states under strain, in the DFT code, 2 runs (107 atoms): 798 to 827 s each on 16 vCPUs (AMD EPYC, Intel Xeon).", "PBEsol relaxations and searches for lower states under strain, in the DFT code, in which at least one calculation stopped for want of memory (107 atoms): 622 s on 16 vCPUs (Intel Xeon).", "PBEsol relaxations and searches for lower states under strain, in the DFT code (107 atoms): 1,140 s on 32 vCPUs (AMD EPYC).", "PBEsol saddle search, in the DFT code (107 atoms): 405 s on 16 vCPUs (AMD EPYC).", "PBEsol saddle search and search for lower states, in the DFT code (107 atoms): 183 s on 16 vCPUs (AMD EPYC).", "PBEsol saddle searches and searches for lower states under strain, in the DFT code, 3 runs (107 atoms): 366 to 1,375 s each on 16 vCPUs (AMD EPYC, Intel Xeon).", "r²SCAN relaxation and search for lower states of the perfect supercell, in the DFT code (108 atoms): 145 s on 16 vCPUs (AMD EPYC).", "r²SCAN relaxation and search for lower states, in the DFT code, in which at least one calculation stopped for want of memory (107 atoms): 1,958 s on 16 vCPUs (Intel Xeon).", "r²SCAN relaxation and search for lower states, in the DFT code (107 atoms): 542 s on 32 vCPUs (Intel Xeon).", "r²SCAN saddle search and search for lower states, in the DFT code (107 atoms): 353 s on 16 vCPUs (AMD EPYC).", "RPBE relaxation and search for lower states of the perfect supercell, in the DFT code (108 atoms): 75 s on 16 vCPUs (AMD EPYC).", "RPBE relaxation and search for lower states, in the DFT code (107 atoms): 410 s on 16 vCPUs (Intel Xeon).", "RPBE saddle search and search for lower states, in the DFT code (107 atoms): 172 s on 16 vCPUs (AMD EPYC)."]}